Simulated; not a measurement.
{"formula": "Fe2(C2O4)(HPO4)2·4H2O", "space_group": "P2_1/c", "property": "electric field gradients and quadrupole couplings", "method": {"name": "r²SCAN+U+rVV10 (U = 2.5 eV on Fe)", "program": "dft", "known_error": "In our tests on 74 crystals, none a known magnet or with a U, 83 quadrupole couplings lay typically 10% from the measured ones, but small ones can be far off, and in four salts with nearly degenerate d orbitals Fe's Mössbauer splittings were mostly 1.6 to 3 times too large."}, "notes": ["The gradients are for atoms at rest. Vzz is the tensor's principal value of largest size. A coupling is the size of eQVzz/h, for the isotope's tabulated quadrupole moment Q (Stone, IAEA, INDC(NDS)-0833, 2021). A site's number counts its element's sites in the structure's order.", "The gradients are those of the magnetic state, whose order, uneven filling of the orbitals or slight distortion can give a site a gradient or an asymmetry that the structure's symmetry forbids. Where it makes a site's atoms differ, the largest is given. An NQR line leaves out the hyperfine field of that order, which would split it.", "Our tests had no ²H. Where water or a CH₃, NH₃ or NH₄ group turns, a measured coupling is an average, and can be far smaller.", "The remaining notes are on the crystal's structure and ground state.", "In our tests on oxides, the gap in r²SCAN with a U missed measured ones by 0.5 eV on average, and was about as often too wide as too narrow.", "r²SCAN+U+rVV10 can choose the wrong magnetic order, or give one to a crystal that really has none."], "caution": "Some of these results are doubtful; see the notes after them.", "values": {"sites": {"Fe": {"Vzz_1e21_V_per_m2": -1.22, "asymmetry": 0.34}, "H1": {"Vzz_1e21_V_per_m2": 3.32, "asymmetry": 0.1, "isotope": "2H", "quadrupole_coupling_size_MHz": 0.23, "highest_NQR_line_MHz": 0.178}, "H2": {"Vzz_1e21_V_per_m2": 2.49, "asymmetry": 0.11, "isotope": "2H", "quadrupole_coupling_size_MHz": 0.172, "highest_NQR_line_MHz": 0.134}, "H3": {"Vzz_1e21_V_per_m2": 3.56, "asymmetry": 0.09, "isotope": "2H", "quadrupole_coupling_size_MHz": 0.246, "highest_NQR_line_MHz": 0.19}, "H4": {"Vzz_1e21_V_per_m2": 3.31, "asymmetry": 0.14, "isotope": "2H", "quadrupole_coupling_size_MHz": 0.229, "highest_NQR_line_MHz": 0.18}, "H5": {"Vzz_1e21_V_per_m2": 2.97, "asymmetry": 0.14, "isotope": "2H", "quadrupole_coupling_size_MHz": 0.205, "highest_NQR_line_MHz": 0.161}, "C": {"Vzz_1e21_V_per_m2": 3.72, "asymmetry": 0.36}, "P": {"Vzz_1e21_V_per_m2": 2.02, "asymmetry": 0.88}, "O1": {"Vzz_1e21_V_per_m2": 9.28, "asymmetry": 0.43, "Vzz_axis": "towards a neighbouring P", "isotope": "17O", "quadrupole_coupling_size_MHz": 5.74, "highest_NQR_line_MHz": 1.66}, "O2": {"Vzz_1e21_V_per_m2": 9.56, "asymmetry": 0.33, "Vzz_axis": "at 12° to its shortest bond (to P)", "isotope": "17O", "quadrupole_coupling_size_MHz": 5.92, "highest_NQR_line_MHz": 1.74}, "O3": {"Vzz_1e21_V_per_m2": 9.04, "asymmetry": 0.24, "Vzz_axis": "towards a neighbouring P", "isotope": "17O", "quadrupole_coupling_size_MHz": 5.6, "highest_NQR_line_MHz": 1.66}, "O4": {"Vzz_1e21_V_per_m2": 11.6, "asymmetry": 0.83, "Vzz_axis": "at 34° to the line to its nearest atom, an H", "isotope": "17O", "quadrupole_coupling_size_MHz": 7.18, "highest_NQR_line_MHz": 1.95}, "O5": {"Vzz_1e21_V_per_m2": -11.2, "asymmetry": 0.9, "Vzz_axis": "at 89° to the line to its nearest atom, an H", "isotope": "17O", "quadrupole_coupling_size_MHz": 6.95, "highest_NQR_line_MHz": 1.87}, "O6": {"Vzz_1e21_V_per_m2": -10.7, "asymmetry": 0.61, "Vzz_axis": "at 81° to its shortest bond (to C)", "isotope": "17O", "quadrupole_coupling_size_MHz": 6.62, "highest_NQR_line_MHz": 1.87}, "O7": {"Vzz_1e21_V_per_m2": -13.7, "asymmetry": 0.57, "Vzz_axis": "at 85° to the line to its nearest atom, an H", "isotope": "17O", "quadrupole_coupling_size_MHz": 8.45, "highest_NQR_line_MHz": 2.4}, "O8": {"Vzz_1e21_V_per_m2": 9.67, "asymmetry": 0.89, "Vzz_axis": "towards a neighbouring C", "isotope": "17O", "quadrupole_coupling_size_MHz": 5.98, "highest_NQR_line_MHz": 1.61}}}, "structure": {"cell": {"a": 7.035, "b": 9.225, "c": 9.452, "beta": 102.58}, "sites": [["Fe", "4e", 0.1878, 0.1861, 0.4665], ["H", "4e", 0.1848, 0.6797, 0.4553], ["H", "4e", 0.2739, 0.6318, 0.6691], ["H", "4e", 0.2438, 0.5174, 0.464], ["H", "4e", 0.4133, 0.1772, 0.2012], ["H", "4e", 0.4897, 0.6598, 0.4355], ["C", "4e", 0.4668, 0.5362, 0.0632], ["P", "4e", 0.0394, 0.6014, 0.7841], ["O", "4e", -0.0012, 0.193, 0.5892], ["O", "4e", 0.0417, 0.0603, 0.3162], ["O", "4e", 0.1089, 0.1342, 0.8568], ["O", "4e", 0.2478, 0.6511, 0.7681], ["O", "4e", 0.2892, 0.6131, 0.5014], ["O", "4e", 0.319, 0.0138, 0.5978], ["O", "4e", 0.3862, 0.1784, 0.0948], ["O", "4e", 0.4325, 0.1424, 0.3792]], "relaxed_in": "r²SCAN+U+rVV10 (U = 2.5 eV on Fe)", "starting_structure": "a calculated one from the Materials Project"}, "ground_state": {"method": "r²SCAN+U+rVV10", "program": "dft", "energy_above_hull_meV_per_atom": 20, "magnetic_order": "antiferromagnetic"}, "notes_on_the_results": {"notes": ["By Löwdin's projections, O4's p orbital along the axis of Vzz holds 1.47 electrons, and the two across it 1.81 each on average; O5's p orbital along the axis of Vzz holds 1.86 electrons, and the two across it 1.58 each on average; O7's p orbital along the axis of Vzz holds 1.94 electrons, and the two across it 1.59 each on average. These counts move charge from anions to cations, so they compare only between sites with like neighbours, and to about 0.03 electron. In our tests such counts followed large changes of a gradient, but not always those of about 10%.", "Where the asymmetry is near 1, Vzz's sign and axis say little."]}, "run_times": {"this_property": ["r²SCAN+U+rVV10 single point with electric field gradients (128 atoms, 36 k-points, spin-polarised): 4.5 min on 16 vCPUs (Intel Xeon).", "r²SCAN+U+rVV10 single point (128 atoms, 36 k-points, spin-polarised): 2.9 min on 16 vCPUs (AMD EPYC).", "Together these used 2.0 vCPU-hours."]}}